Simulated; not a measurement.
{"formula": "InAsO3", "space_group": "Pnma", "property": "band gap", "method": {"name": "HSE06, without phonons or spin–orbit coupling, but for the values that name the coupling", "program": "dft", "known_error": "In our tests on 31 oxides and halides of Zn, Cd, Ga, In, Ge, Sn or Sb, HSE06's gap was nearly always narrower than the measured one, by 0.55 eV on average."}, "notes": ["HSE06's band edges were sought on its k-mesh, at points where the ground state's bands lie at or near their edges, and where its own levels pointed to a narrower gap. So a place that symmetry doesn't fix is usually taken from those bands, and is only rough.", "Coordinates of k are in the reciprocal axes of the conventional cell."], "structure": {"cell": {"a": 6.139, "b": 7.914, "c": 5.156}, "sites": [["In", "4a", 0, 0, 0], ["As", "4c", 0.0129, 0.25, 0.4782], ["O", "4c", 0.0629, 0.25, 0.8217], ["O", "8d", 0.1806, 0.076, 0.3668]], "relaxed_in": "r²SCAN", "starting_structure": "a calculated one from the Alexandria database"}, "values": {"band_gap_eV": 3.33, "gap_type": "indirect", "valence_top_at": "near k = (0, 0.42, 0)", "conduction_bottom_at": "near k = (0.2, 0, 0)", "least_direct_gap_eV": 3.47, "least_direct_gap_at": "near k = (0.13, 0, 0)", "band_gap_with_spin_orbit_eV": 3.32}, "ground_state": {"method": "r²SCAN", "program": "dft", "energy_above_hull_meV_per_atom": 43, "band_gap_eV": 2.6, "magnetic_order": "none"}, "notes_on_the_results": {"notes": ["The gap with spin–orbit coupling is HSE06's, less the 0.01 eV that the coupling takes from the gap in r²SCAN on this structure."]}, "run_times": {"this_property": ["HSE06 single point with band energies (20 atoms, 54 k-points, bands at 8 k-points): 30 s on 16 vCPUs (AMD EPYC).", "r²SCAN+SOC single point with band energies (20 atoms, 36 k-points, with a search for the band edges over many further k-points): 15 s on 16 vCPUs (AMD EPYC).", "Together these used 12 vCPU-minutes.", "Of these, the runs added for a study of the band edges with spin–orbit coupling (methods run: r²SCAN+SOC) used 4.0 vCPU-minutes.", "A calculation may also rest on runs that weren't added for it."]}}